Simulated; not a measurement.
{"formula": "MgZrCr", "space_group": "P4/nmm", "property": "magnetocrystalline anisotropy and orbital moments", "method": {"name": "r²SCAN with spin–orbit coupling, in the projected form, by second variation, summed by tetrahedra", "program": "dft", "known_error": "On 20 ferromagnetic metals in our tests, given their measured structures and orders, it had the measured easy direction for 16 and the anisotropy constant within a factor of two for 10, but another order can reverse its sign. r²SCAN has no unique form for spins that can tilt. On 60 random magnets with small cells, in the DFT code but with smearing, older PAW data and coarser k-meshes, the spin–orbit part in its multicollinear form, which we trust less, differed from the projected form's by a median of 21%, and had the other sign for 6. In the projected form, second variation came within 10% of self-consistent runs for 56 of the 58 of those that had both."}, "notes": ["In the calculated order, spins are opposed in all of the Cr–Cr pairs at 2.54 Å and in none at 3.04 Å. The real crystal's pattern can be another.", "The anisotropy is for 0 K, and includes the dipolar energy. We haven't tested the orbital moments against measurements.", "The remaining notes are on the crystal's structure and ground state.", "r²SCAN puts the magnetic metals Cr, Fe and Co too low in energy beside many of their compounds, so one that has been made can seem unstable, most of all where that element is among its competing phases.", "r²SCAN can give a metal moments that are too large, or that the real one lacks, and can choose the wrong order.", "r²SCAN's large moments on Cr made several metals' volumes over 5% too large in our tests."], "values": {"anisotropy_constant_MJ_per_m3": -0.1, "anisotropy_energy_meV_per_magnetic_atom": -0.037, "easy_plane_at_right_angles_to": "c", "direction_is_clear_of_the_k_point_error": true, "orbital_moments_μB": {"spins along c": {"Zr": -0.019, "Cr": -0.019}, "spins along a": {"Zr": -0.013, "Cr": -0.018}}}, "structure": {"origin_choice": 2, "cell": {"a": 3.035, "c": 12.827}, "sites": [["Mg", "2c", 0.25, 0.25, 0.096], ["Zr", "2c", 0.25, 0.25, 0.7039], ["Cr", "2c", 0.25, 0.25, 0.4471]], "relaxed_in": "r²SCAN", "starting_structure": "a calculated one from the Alexandria database"}, "ground_state": {"method": "r²SCAN", "program": "dft", "energy_above_hull_meV_per_atom": 76, "magnetic_order": "antiferromagnetic"}, "notes_on_the_results": {"notes": ["Spin–orbit coupling is added to the collinear state by second variation. In r²SCAN the spin moments within atomic spheres are Zr ±0.47, Cr ±2.55 μB. The magnetic atoms are taken to be those of Cr.", "The spins lie in the plane at right angles to c. Along c they cost 0.0372 meV per magnetic atom more, so K = −0.101 MJ/m³, to within about 0.005 from the k-points and how they are summed.", "In meV per magnetic atom, the energy along a less that along c is made of −0.0008 from spin–orbit coupling in second variation with smearing, −0.0017 from removing the smearing and −0.0348 from the dipolar fields between the atoms (without a sample's shape). Half the change in each element's spin–orbit energy is Mg −0.0002, Zr −0.0021, Cr +0.0022. That splits what two elements cause together equally between them, and would add up to the first part if second order were exact. Here the shares add up to −0.0001, which is far from it, so they are at best a rough guide to which element causes the anisotropy.", "Orbital moments are means over a site's atoms, projected on orthogonalised (Löwdin) atomic orbitals, in second variation, and positive where parallel to the atom's spin.", "The dipolar part is summed over the spin density of the run without spin–orbit coupling. It leaves out each atom's field on itself, taking an atom to be all the points that lie nearest to it. With touching spheres as the atoms, it would be −0.0331 meV per magnetic atom, in place of −0.0348.", "In its projected form, r²SCAN sees the spin density only along the direction that is being tested, so a tilt of the spins away from that direction has no exchange field.", "By the DFT code's own check, second variation's spin–orbit part may be off even in sign, through terms of higher order in the coupling or too coarse a k-mesh.", "The finest k-mesh has 1,296 points. The directions' energies are summed on it by tetrahedra, which have no smearing but converge more slowly with the k-mesh. The density, the spin and orbital moments and the elements' shares have a Gaussian smearing of 0.1 eV. The PAW data and the cutoff, of 528 eV, are the defaults of the DFT code."]}, "run_times": {"this_property": ["r²SCAN single point (12 atoms, 162 k-points, spin-polarised): 23 s on 4 vCPUs (Intel Xeon).", "NumPy and SciPy, dipolar sum over the spin density: 6 s on 4 vCPUs (Intel Xeon).", "r²SCAN single point with force-theorem magnetic anisotropy, continued from the converged state, 2 runs (12 atoms, 162 k-points, spin-polarised): 94 s and 4.5 min (1,296-point k-mesh for the non-self-consistent bands) on 4 vCPUs (Intel Xeon).", "Together these used 26 vCPU-minutes."]}}